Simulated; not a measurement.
{"formula": "K2HfSnTe4", "space_group": "P2/m", "property": "relaxed structure and formation energy", "method": {"name": "r²SCAN+rVV10", "program": "dft"}, "notes": ["A learned potential took the relaxation's first steps, and DFT finished it. No distortion of lower symmetry was looked for, except any that an order of spins or orbitals brings, so the crystal may be unstable against one.", "The hull is built from a list of measured and predicted phases of these elements, in the same method. Most of those were relaxed by a learned potential and then loosely by DFT, which in a few left the potential's cell as it was.", "In our tests the cohesive energies of 22 transition metals missed by 0.4 eV per atom on average, and a compound carries its elements' errors in proportion.", "A label such as K1 counts that element's sites, in the structure's order.", "The formation energy is relative to bcc K, hcp Hf, grey Sn and trigonal Te.", "Our list of phases has no other structure of this formula, so none was compared."], "caution": "Some of these results are doubtful; see the notes after them.", "values": {"formation_energy_eV_per_atom": -0.956, "energy_above_hull_meV_per_atom": 0, "cohesive_energy_eV_per_atom": 3.71, "band_gap_eV": 0.08, "gap_is_direct": false, "least_direct_gap_eV": 0.19, "density_g_per_cm3": 5.45, "volume_Å3_per_atom": 33.72, "magnetic_order": "none", "formation_energy_with_spin_orbit_eV_per_atom": -0.947, "band_gap_with_spin_orbit_eV": 0.0, "states_at_fermi_level_with_spin_orbit_per_eV_per_atom": 0.017, "dimensions_of_bonding": 3, "is_polar": false, "nearest_neighbours_Å": {"Hf–Te": 2.88, "Sn–Te": 3.11, "K–Te": 3.39}, "neighbours": {"K1": "6 Te (2 at 3.39 and 4 at 3.41 Å) [KTe₆ octahedron, angles 76 to 104°]", "K2": "6 Te (4 at 3.57 and 2 at 3.58 Å) [KTe₆ octahedron, angles 75 to 105°]", "Hf": "6 Te (2 at 2.88 and 4 at 2.95 Å) [HfTe₆ octahedron, angles 85 to 95°]", "Sn": "6 Te (2 at 3.11 and 4 at 3.12 Å) [SnTe₆ octahedron, angles 81 to 99°]", "Te1": "2 Hf at 2.95 Å, 1 Sn at 3.11 Å and 3 K (1 at 3.39 and 2 at 3.57 Å)", "Te2": "1 Hf at 2.88 Å, 2 Sn at 3.12 Å and 3 K (2 at 3.41 and 1 at 3.58 Å)"}, "lowest_mixture_of_other_formulas": [{"formula": "K2HfTe3", "space_group": "C2/m", "share_of_atoms": 0.75, "formation_energy_eV_per_atom": -1.176, "structure_is_from": "OQMD"}, {"formula": "SnTe", "space_group": "Fm-3m", "share_of_atoms": 0.25, "formation_energy_eV_per_atom": -0.283, "structure_is_from": "the Materials Project"}], "energy_above_that_mixture_meV_per_atom": -3}, "structure": {"cell": {"a": 7.781, "b": 4.339, "c": 8.331, "beta": 106.48}, "sites": [["K", "1a", 0, 0, 0], ["K", "1e", 0.5, 0.5, 0], ["Hf", "1f", 0, 0.5, 0.5], ["Sn", "1g", 0.5, 0, 0.5], ["Te", "2m", 0.2165, 0, 0.6992], ["Te", "2n", 0.2415, 0.5, 0.2942]], "relaxed_in": "r²SCAN+rVV10", "before_relaxation": {"source": "a calculated one from the Alexandria database", "space_group": "P2/m", "cell": {"a": 7.868, "b": 4.38, "c": 8.467, "beta": 106.4}, "sites": [["K", "1a", 0, 0, 0], ["K", "1e", 0.5, 0.5, 0], ["Hf", "1f", 0, 0.5, 0.5], ["Sn", "1g", 0.5, 0, 0.5], ["Te", "2m", 0.2142, 0, 0.696], ["Te", "2n", 0.2405, 0.5, 0.2969]]}}, "notes_on_the_results": {"notes": ["The values with spin–orbit coupling rest on a further run, with no atom moved. All the others leave it out. The states at the Fermi level that it has with the coupling are averaged over about 0.1 eV, and the mesh of k-points doesn't resolve so few.", "With a gap as narrow as this crystal's, r²SCAN+rVV10 can put the wrong valley lowest, as it does in Ge.", "Through its 6 Te, Hf shares edges with 2 Hf and 4 Sn. Through its 6 Te, Sn shares edges with 4 Hf and 2 Sn. That count leaves out K.", "The relaxed crystal is itself among the listed phases, one from Alexandria.", "No lower state came from starting with parallel spins.", "The band gap is indirect, from the zone-boundary point k = (0.5, 0, 0) to the zone-boundary point k = (0.5, 0, −0.5). The least direct gap lies at the zone-boundary point k = (0.5, 0, 0). Here k is in the reciprocal axes of the conventional cell.", "With spin–orbit coupling any gap is at most 0.03 eV.", "In r²SCAN+rVV10, a gap as narrow as this crystal's is often half the real one, or less."], "on_the_method": {"known_error": "On compounds with a large volume per atom in our tests, it missed measured formation enthalpies by 0.06 eV per atom and volumes by 1.7% on average. Its competing phases and elements may have used any of our builds. Put on one zero, their energies agreed within 0.13 meV per atom in nine of ten, but about one magnetic run in fifty ended in another state."}}, "run_times": {"relaxation_and_ground_state": ["The learned potential PET-MAD, first guess at the structure, which DFT may not use (8 atoms): 10 s on 4 vCPUs (AMD EPYC).", "r²SCAN+rVV10 single point, 3 runs (8 atoms): from 9 s (48 k-points) to 17 s (36 k-points, spin-polarised) on 4 vCPUs (Intel Xeon), summing to 39 s.", "r²SCAN+rVV10 single point, 4 runs (8 atoms): from 7 s (120 k-points, spin-polarised, light settings) to 16 s (320 k-points) on 16 vCPUs (Intel Xeon), summing to 46 s.", "r²SCAN+rVV10 relaxation (8 atoms, 72 k-points, 5 steps): 11 s on 16 vCPUs (Intel Xeon).", "r²SCAN+rVV10 single point with band energies (8 atoms, 80 k-points, bands at 158 k-points): 15 s on 16 vCPUs (Intel Xeon).", "r²SCAN+rVV10 single point with band energies, 2 runs (8 atoms, 80 k-points): 15 s (bands at 20 k-points) and 33 s (bands at 40 k-points) on 4 vCPUs (Intel Xeon).", "r²SCAN+rVV10+SOC single point with band energies (8 atoms, 48 k-points, bands at 13 k-points): 16 s on 16 vCPUs (Intel Xeon).", "r²SCAN+rVV10+SOC single point with density of states (8 atoms, 72 k-points, 576-point k-mesh for the density of states): 3.2 min on 16 vCPUs (Intel Xeon).", "Together these used 81 vCPU-minutes."]}}